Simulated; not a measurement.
{"formula": "Na4CuAuAs2", "space_group": "C2/m", "property": "Mössbauer parameters", "of": {"nucleus": "197Au"}, "method": {"name": "r²SCAN", "program": "dft", "known_error": "Those of linear gold(I) were 11 to 38% too small, and those of square-planar gold(III) up to 1.9 mm/s off, most of all where the measured one is near zero."}, "notes": ["Spin–orbit coupling is left out, which can move the gradients at and beside Au. In our tests it moved some heavy elements' by next to nothing, and Bi's in Bi₂Se₃ by over half.", "The line was fitted to shifts from −1.47 to +2.45 mm/s, so one outside that range may be further off.", "The remaining notes are on the crystal's structure and ground state.", "With spin–orbit coupling a gap in r²SCAN is usually too narrow, so it needn't be nearer the real one than the gap without."], "structure": {"cell": {"a": 7.168, "b": 8.799, "c": 5.432, "beta": 91.37}, "sites": [["Na", "8j", 0.1483, 0.3235, 0.2533], ["Cu", "2a", 0, 0, 0], ["Au", "2c", 0, 0, 0.5], ["As", "4i", 0.2791, 0, 0.2313]], "relaxed_in": "r²SCAN", "starting_structure": "a calculated one from the Open Quantum Materials Database"}, "values": {"sites": {"Au": {"isomer_shift_mm_per_s": null, "quadrupole_splitting_mm_per_s": -5.23, "Vzz_1e21_V_per_m2": -48.1, "asymmetry": 0.39, "Vzz_axis": "towards a neighbouring As"}}}, "ground_state": {"method": "r²SCAN", "program": "dft", "energy_above_hull_meV_per_atom": 0, "magnetic_order": "none"}, "notes_on_the_results": {"notes": ["The parameters are for atoms at rest. Velocities are for the γ ray of 77.3 keV. The splitting has the sign of eQVzz, for the ground level's tabulated quadrupole moment Q of +547 mb (Stone, IAEA, INDC(NDS)-0833, 2021).", "At Au the isomer shift comes out as +3.47 mm/s.", "By Löwdin's projections in the DFT code, Au's d orbitals hold 9.74 electrons, and dxy + dx²−y² − (dxz + dyz)/2 − dz² is +0.17, with z along the axis of Vzz. These counts move charge from anions to cations, so they compare only between sites with like neighbours, and to about 0.03 electron. A positive imbalance makes Vzz more positive, but uneven p orbitals, which aren't counted, often outweigh it.", "The isomer shift is against a source in Pt, from the density at the nucleus by a straight line that is fitted to the measured shifts of 12 sites. It misses those by nearly a fifth of their range, so the shift isn't given as a value.", "The remaining notes are on the crystal's structure and ground state.", "At its size, the gap in r²SCAN is typically 20 to 40% too narrow, by our tests, and can be under half the real one."]}, "run_times": {"this_property": ["r²SCAN single point with electric field gradients (8 atoms, 240 k-points): 16 s on 4 vCPUs (Intel Xeon).", "r²SCAN single point (8 atoms, 240 k-points): 16 s on 4 vCPUs (AMD EPYC).", "Together these used 2.1 vCPU-minutes."]}}